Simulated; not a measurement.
{"formula": "Ni2IrInB", "space_group": "P4/mmm", "property": "orbital make-up of the electronic states", "method": {"name": "r²SCAN, with Löwdin's projections of the states", "program": "our DFT code", "known_error": "In our tests on 61 crystals, our DFT code and VASP agreed within 0.05 eV on a centre and 1 point on a share nine times in ten, but another choice of orbitals often changes a share by 10 to 60% of itself, and typically moves a centre by 0.1 eV, or by 0.3 for an early metal's d and 0.7 for a metal's p."}, "notes": ["Our DFT code projects the states on free atoms' orbitals, made orthogonal by Löwdin's method, and our own script averages over energy, so counts and shares are approximate.", "A shell's centre is the mean energy of the middle 80% of its filled states, over all its element's atoms, and its marks are the means around their 10% and 90% points. Its count includes its share of the bonds, so a formally empty shell has one too.", "Energies are from the Fermi level, and states are counted down to −12 eV, or −17 for In 5s, In 5p and B 2p. A shell may have gaps between its marks, so its centre is a mean and needn't be a level. Weight in a distant band can pull a mark far out, and the centre too.", "Densities of states are of both spins, and are converged to about 5%, except beside narrow peaks and in dips. Those at the Fermi level are averaged over about 0.1 eV, so beside a steep edge they take in its tail.", "The rest of the states lies in shells that aren't named, such as most elements' outer s, or in no orbital, as between the atoms. Most metals' empty p shells aren't projected on, so their neighbours' counts and shares take in part of that weight.", "These states are calculated without spin–orbit coupling, which would split In 5p and Ir 5d."], "caution": "The crystal's structure or ground state is in some doubt; see the notes after the results.", "values": {"filled_shells": {"Ni 3d": {"electrons_per_atom": 8.9, "centre_eV": -2.13, "lower_mark_eV": -4.2, "upper_mark_eV": -1.0}, "Ir 5d": {"electrons_per_atom": 8.0, "centre_eV": -3.65, "lower_mark_eV": -6.6, "upper_mark_eV": -1.2}, "In 5s": {"electrons_per_atom": 1.1, "centre_eV": -7.06, "lower_mark_eV": -8.5, "upper_mark_eV": -4.1}, "In 5p": {"electrons_per_atom": 2.2, "centre_eV": -4.21, "lower_mark_eV": -8.2, "upper_mark_eV": -1.9}, "B 2p": {"electrons_per_atom": 2.7, "centre_eV": -5.23, "lower_mark_eV": -7.8, "upper_mark_eV": -2.3}}, "states_at_the_fermi_level_per_eV_per_atom": 0.43, "mean_states_per_eV_per_atom_in_ranges_from_the_fermi_level": {"−1.5 to 0 eV": 0.98, "−0.3 to 0 eV": 0.39, "0 to 0.3 eV": 0.47, "0 to 1.5 eV": 0.38}, "shares_at_the_fermi_level_percent": {"Ni 3d": 49, "Ir 5d": 23, "In 5p": 11, "B 2p": 10, "In 5s": 1, "the rest": 6}, "states_at_the_fermi_level_per_eV_per_atom_of_its_element": {"Ni 3d": 0.53, "Ir 5d": 0.48, "In 5s": 0.027, "In 5p": 0.23, "B 2p": 0.21}}, "structure": {"cell": {"a": 3.95, "c": 4.05}, "sites": [["Ni", "2e", 0, 0.5, 0.5], ["Ir", "1a", 0, 0, 0], ["In", "1c", 0.5, 0.5, 0], ["B", "1b", 0, 0, 0.5]], "relaxed_in": "r²SCAN", "starting_structure": "a calculated one from the Alexandria database"}, "ground_state": {"method": "r²SCAN", "program": "our DFT code", "energy_above_hull_meV_per_atom": 64, "magnetic_order": "antiferromagnetic", "kind_of_order_is_decided_in_this_method": false}, "notes_on_the_results": {"notes": ["Within 1.5 eV of the Fermi level the density of states, per eV and atom and averaged over about 0.1 eV, is highest (2.43) at −1.35 eV. It stays above half of that from −2.38 to −1.12 eV, which reaches beyond those 1.5 eV. Within 1.5 eV of the Fermi level it is lowest (0.24) at −0.55 eV.", "The remaining notes are on the crystal's structure and ground state.", "The magnetic order is undecided, since the lowest states are too close to rank with confidence. Only some starts reach its moments, and DFT often gives such a metal moments that the real one lacks, so this one's may not be real."]}, "run_times": {"this_property": ["Our DFT code, r²SCAN single point with density of states (5 atoms, 9×9×9 k-mesh, 4,624-point k-mesh for the density of states, spin-polarised): 30 s on 16 vCPUs (AMD EPYC)."]}}